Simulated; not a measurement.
{"formula": "CuRe2(NH3)4O8", "space_group": "P-1", "property": "Bader charges", "method": {"name": "r²SCAN+U+rVV10 (U = 3 eV on Cu), with Bader's analysis of the density", "program": "our DFT code", "known_error": "In our tests on over 100 crystals, our DFT code's and VASP's mean charges of an element differed by 0.01 e in the median, and by about 0.3 e at most, in perchlorates, where our DFT code's match a calculation with all the electrons."}, "notes": ["Sites are numbered by element in the order of the structure's list, and are given only where an element's atoms differ by 0.05 e or more.", "A Bader charge is not an oxidation state: in a salt it's usually smaller, and in an alloy it also counts how the atoms share the space.", "Our own script averages the atoms' charges, and gives any maximum of the density on a bond between two like atoms of a non-metal or metalloid to those atoms.", "The values leave out spin–orbit coupling.", "The remaining notes are on the crystal's structure and ground state.", "In our tests on ten oxides and oxychlorides of divalent Cu, the gap in r²SCAN with a U missed measured ones by 0.4 eV on average, and was from 1.0 too narrow to 0.4 too wide.", "r²SCAN+U+rVV10 can choose the wrong magnetic order, or give one to a crystal that really has none."], "caution": "The crystal's structure or ground state is in some doubt; see the notes after the results.", "values": {"mean_charges_e": {"Cu": 1.14, "Re": 2.92, "O": -0.95, "N": -1.16, "H": 0.44}, "charges_of_unlike_sites_e": {"O1": -0.92, "O2": -0.97, "O3": -0.94, "O4": -0.99}, "mean_basin_volumes_Å3": {"Cu": 10.2, "Re": 11.6, "O": 17.1, "N": 14.9, "H": 3.2}}, "structure": {"cell": {"a": 6.455, "b": 6.686, "c": 7.318, "alpha": 67.25, "beta": 80.09, "gamma": 70.66}, "sites": [["Cu", "1a", 0, 0, 0], ["Re", "2i", 0.4089, 0.648, 0.7176], ["O", "2i", 0.2262, 0.8438, 0.5417], ["O", "2i", 0.3081, 0.6903, 0.9395], ["O", "2i", 0.3342, 0.3108, 0.3481], ["O", "2i", 0.4185, 0.3779, 0.7351], ["N", "2i", 0.0293, 0.228, 0.7248], ["N", "2i", 0.226, 0.0748, 0.103], ["H", "2i", 0.0016, 0.1796, 0.6175], ["H", "2i", 0.0874, 0.6217, 0.2853], ["H", "2i", 0.171, 0.1339, 0.2168], ["H", "2i", 0.177, 0.2612, 0.6885], ["H", "2i", 0.2962, 0.1877, 0.9956], ["H", "2i", 0.3473, 0.9272, 0.1598]], "relaxed_in": "r²SCAN+U+rVV10 (U = 3 eV on Cu)", "starting_structure": "a calculated one from the Open Quantum Materials Database"}, "ground_state": {"method": "r²SCAN+U+rVV10", "program": "our DFT code", "energy_above_hull_meV_per_atom": 8, "magnetic_order": "ferromagnetic", "kind_of_order_is_decided_in_this_method": false}, "notes_on_the_results": {"notes": ["The basins leave out 2% of the cell, where the density is under 0.001 electrons per bohr³.", "The remaining notes are on the crystal's structure and ground state.", "The lowest calculated mixture of competing phases rests on the fitted energy of Cu, with which that metal's compounds are usually off by 0.1 eV for each of its atoms, and seldom by over 0.3. Alloys and other metal-rich compounds of Cu are left out in r²SCAN+U+rVV10, and one of them might lower the mixture.", "The magnetic order is undecided, since the lowest states are too close to rank with confidence.", "The gap depends on the order: in r²SCAN+U+rVV10 and on the same k-points, another state, with opposed spins and no net moment, has a gap that is 0.13 eV wider."]}, "run_times": {"this_property": ["Our DFT code, r²SCAN+U+rVV10 single point with Bader charges (27 atoms, 180 k-points, spin-polarised): 66 s on 16 vCPUs (AMD EPYC)."]}}